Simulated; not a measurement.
{"title": "Diffusion of Sb through TiN, by N vacancies", "series": ["Guests in TiN, on the N site", "Sb in conducting nitrides, on a non-metal's site"], "method": "Plane-wave PAW DFT in our DFT code, in a neutral periodic cell of the ideal crystal, of fixed size, at 0 K, with no zero-point energy or spin–orbit coupling. The learned potential PET-OMat-S 1.0 proposed starting structures, and gives none of the values. r²SCAN relaxed them with quicker settings: a 2×2×2 k-mesh, a smearing of 0.2 eV, coarser grids, larger cores for a host's late metals, and plane waves that fade out around 390 eV. r²SCAN's energies are single points at those structures, on a 6×6×6 mesh (interpolated from a coarser one) with that cutoff at 510 eV and a search for lower electronic and magnetic states, and are extrapolated from a smearing of 0.1 eV to none. PBEsol, RPBE and optB86b-vdW gave single points on the coarse mesh, with spin only where r²SCAN has moments and with those structures stretched to each one's own lattice, and take r²SCAN's correction for the mesh.", "search": "The potential found 4 forms and tried 23 paths between them. r²SCAN then made 5 relaxations, screened the saddles that could matter by single points, and made 3 climbing-image elastic bands, from bent starts. No saddle's vibrations were calculated. The search allows one vacancy, within 5.4 Å of the guest, and at most one host atom on a wrong site, so it leaves out clusters of vacancies. This is diffusion through the perfect lattice, while in a real film grain boundaries are often much faster.", "definitions": "The migration barrier is the highest saddle of the lowest path found on which the guest can travel without end, over the defect's lowest form. The pair has to travel as a whole, so the vacancy must also get round the guest, or leave it and come back. A binding energy is positive where the two attract. The activation energies are the highest saddle over the lone guest on its site, with and without the cost of making the vacancy, and hold at low temperature while few guests are paired. But where a vacancy costs less than the binding energy, most guests on these sites are paired in equilibrium, so the one with equilibrium vacancies counts from the pair, and equals the migration barrier. Clusters aren't allowed for. A guest that prefers another sort of site has to pay that difference too. A removed host atom goes to a reservoir at either of two limits. Each is where the host meets that pure element (hexagonal close-packed Ti; N₂ gas) or, if that comes first, where the other element's vacancies cost nothing. Each method has its own limits, which are named as in r²SCAN. These are outer bounds, which ignore antisites, the host's other compounds and any that the guest would form. A relaxation volume is by how much the defect would swell a free crystal, and directions are on the conventional cell's three axes.", "known_errors": "Against measurements, the main method's activation energies with equilibrium vacancies, taken at a pure element's chemical potential or midway between the two and not at these records' narrower limits, were 51% off on average (2.25 eV, and at worst 101% too high, for Mo in MoSi₂) for 10 cases in TiC, ZrC, NbC, NiAl, MoSi₂, TiSi₂, CoSi₂ and TiN, and 9 were too high. That misses our mark for the values. The other functionals erred alike. The cell's size and the search's limits explain a part. The rest, which wasn't tested, is probably that real samples are off stoichiometry, and diffuse by clusters of defects or along boundaries. So diffusion in a real film may be many decades faster. The barrier wasn't checked apart from the other terms. In tests, a final mesh 1.6 times as dense moved 9 barriers by 0.01 eV on average (0.4% of their size, and 0.03 eV at most), and 21 vacancies' formation energies by 0.03 eV on average (1.4% of their size, and 0.13 eV at most). Cells of twice the size moved 14 barriers by 0.09 eV on average (3.0% of their size, and 0.39 eV at most), and 12 vacancies' formation energies by 0.07 eV on average (2.3% of their size, and 0.29 eV at most). VASP in our DFT code's place moved 7 barriers by 0.01 eV on average (0.3% of their size, and 0.02 eV at most), and 4 vacancies' formation energies by 0.01 eV on average (0.3% of their size, and 0.02 eV at most). The search can miss a lower path or form. Of 53 routes that a test searched again, twice as hard and with other potentials, 4 ended with a saddle or a resting form over 0.1 eV lower, and 2 with one that much higher, by up to 23% of the barrier. Binding energies are less sure in proportion. The denser mesh moved 7 of them by 0.03 eV on average (9% of their size, and 0.06 eV at most), and the larger cells moved 10 by 0.04 eV (10%, and 0.14 eV at most).", "host": {"name": "TiN", "structure": "rock salt", "space_group": "Fm-3m (225)", "r²SCAN lattice constants, Å": [4.232, 4.232, 4.232], "r²SCAN bulk modulus, GPa": 296, "supercell": "128 sites, at least 11.97 Å from their images", "formation energy, eV per atom": {"r²SCAN": -1.95, "PBEsol": -1.93, "RPBE": -1.52, "optB86b-vdW": -1.94}, "r²SCAN mean Bader charges, e": {"Ti": 1.83, "N": -1.83}, "r²SCAN chemical potentials, in eV from the pure elements'": {"Ti-rich (where N vacancies cost nothing)": {"Ti": -0.89, "N": -3.01}, "N-rich (where Ti vacancies cost nothing)": {"Ti": -3.11, "N": -0.8}}}, "values": {"migration barrier, eV": {"r²SCAN": 3.16, "PBEsol": 3.08, "RPBE": 2.74, "optB86b-vdW": 3.06}, "vacancy's formation energy, eV": {"against pure N": {"r²SCAN": 3.01, "PBEsol": 2.77, "RPBE": 2.05, "optB86b-vdW": 2.93}, "Ti-rich (where N vacancies cost nothing)": {"r²SCAN": 0.0, "PBEsol": 0.0, "RPBE": 0.0, "optB86b-vdW": 0.0}, "N-rich (where Ti vacancies cost nothing)": {"r²SCAN": 2.22, "PBEsol": 2.54, "RPBE": 1.76, "optB86b-vdW": 2.52}}, "activation energy with equilibrium vacancies, eV": {"Ti-rich (where N vacancies cost nothing)": {"r²SCAN": 3.16, "PBEsol": 3.08, "RPBE": 2.74, "optB86b-vdW": 3.06}, "N-rich (where Ti vacancies cost nothing)": {"r²SCAN": 5.07, "PBEsol": 5.38, "RPBE": 4.25, "optB86b-vdW": 5.33}}, "binding energy of the lowest pair, eV": {"r²SCAN": 0.3, "PBEsol": 0.24, "RPBE": 0.26, "optB86b-vdW": 0.24}, "activation energy at a fixed concentration of vacancies, eV": {"r²SCAN": 2.86, "PBEsol": 2.84, "RPBE": 2.48, "optB86b-vdW": 2.82}, "r²SCAN binding energy of a pair 5.18 Å apart, partly with the quicker settings, eV": 0.03, "the path's highest hop that moves the guest": {"in which": "the guest moves 2.64 Å", "its top over the lowest pair, eV": {"r²SCAN": 2.23, "PBEsol": 2.14, "RPBE": 2.02, "optB86b-vdW": 2.14}}, "directions": "That barrier is for travel in all three dimensions.", "agreement": "r²SCAN, PBEsol, RPBE and optB86b-vdW put the migration barrier from 2.74 to 3.16 eV, a spread of 13% of r²SCAN's value."}, "rates": {"about": "Each is log₁₀ of a rate in s⁻¹, as ν exp(−E/kT) with that functional's energy. ν is 11 THz, the frequency in a sine-shaped well of the limiting hop's r²SCAN height, length and mass. That leaves out the entropy and the number of equivalent hops, which can add two or more decades, and an error of 0.1 eV is 0.75 decades at 400 °C.", "one pair's passages over the highest saddle": {"100 °C": {"r²SCAN": -29.6, "PBEsol": -28.6, "RPBE": -23.9, "optB86b-vdW": -28.2}, "400 °C": {"r²SCAN": -10.6, "PBEsol": -10.0, "RPBE": -7.5, "optB86b-vdW": -9.8}, "800 °C": {"r²SCAN": -1.8, "PBEsol": -1.4, "RPBE": 0.2, "optB86b-vdW": -1.3}}}, "the lowest form, in r²SCAN": {"form": "The guest is on a site of N, 0.18 Å from its centre. Empty site: N (2.8 Å from the guest).", "guest's nearest atoms' distances, Å": {"Ti": [2.37, 2.37, 2.43, 2.43, 2.46, 2.46], "N": [2.94, 2.94, 2.95, 2.95, 3.08, 3.08]}, "guest's Bader charge, e": -0.99, "guest's Bader volume, Å³": 20.4, "guest's moment, μB": 0.0, "relaxation volume, Å³": 22.6, "atoms around the guest (x y z from it, Å)": "Ti -0.01 2.35 -0.32; Ti -0.01 -0.32 2.35; Ti 2.41 -0.18 -0.18; Ti -2.42 -0.17 -0.17; Ti 0.00 -2.46 -0.14; Ti 0.00 -0.14 -2.46; N 2.13 2.03 -0.14; N 2.13 -0.14 2.03; N -2.14 -0.14 2.03; N -2.14 2.03 -0.14; N -0.01 -2.31 2.04; N -0.01 2.04 -2.31; N 2.14 -2.27 -0.12; N 2.14 -0.12 -2.27; N -2.15 -2.27 -0.12; N -2.15 -0.12 -2.27; N 0.00 -2.26 -2.26"}, "the highest saddle, in r²SCAN": {"on a hop in which": "an atom of N moves 3.03 Å", "that atom's nearest atoms' distances, Å": {"Ti": [1.86, 1.91, 1.97, 2.25], "N": [2.41, 2.42]}, "guest's nearest atoms' distances, Å": {"Ti": [2.38, 2.39, 2.41, 2.51, 2.51, 2.58], "N": [2.63, 2.86, 3.03, 3.04, 3.05, 3.06]}, "guest's Bader charge, e": -0.95, "guest's Bader volume, Å³": 20.9, "guest's moment, μB": 0.0, "relaxation volume, Å³": 28.4, "atoms around the guest (x y z from it, Å)": "Ti -0.48 -0.50 2.27; Ti -0.18 2.32 -0.56; Ti 2.33 -0.20 -0.57; Ti -0.17 -2.48 -0.35; Ti -2.47 -0.20 -0.37; Ti -0.16 -0.17 -2.57; N 1.06 0.63 2.33; N 2.01 2.00 -0.36; N -2.39 -0.21 1.85; N -2.27 1.99 -0.33; N -0.18 -2.40 1.86; N 2.01 -2.28 -0.33; N -0.14 1.98 -2.51; N 2.00 -0.16 -2.51; N -2.29 -2.31 -0.33; N -2.28 -0.16 -2.45; N -0.14 -2.30 -2.45; Ti 2.09 2.06 1.72"}, "path": {"about": "Energies here are r²SCAN's with the quicker settings, over form A, which is the lowest with the final ones. These hops can be repeated without end, and each round advances the guest by 1.5 Å along [1 0 1] on average.", "forms": {"A": {"energy, eV": 0.0, "form": "The guest is on a site of N, 0.18 Å from its centre. Empty site: N (2.8 Å from the guest)."}}, "hops": [{"from": "A", "to": "A", "in which": "an atom of N moves 3.03 Å", "top, eV": 3.19}, {"from": "A", "to": "A", "in which": "the guest moves 2.64 Å", "top, eV": 2.28}]}, "run_times": ["r²SCAN relaxation of the perfect supercell, in our DFT code (128 atoms): 56 s on 16 vCPUs (AMD EPYC).", "r²SCAN single points at the full cutoff, on the fine mesh with a search for lower electronic states, and on the coarse mesh, in our DFT code, 2 runs (127 to 128 atoms): 344 to 346 s each on 32 vCPUs (AMD EPYC).", "single points in PBEsol, RPBE, optB86b-vdW, in our DFT code, 2 runs (127 to 128 atoms): 116 to 128 s each on 8 vCPUs (AMD EPYC).", "relaxations of a reference crystal or molecule in each functional, in our DFT code, 8 runs (2 to 6 atoms): 6 to 54 s each on 8 vCPUs (AMD EPYC).", "a search for forms and paths with the learned potential PET-OMat-S 1.0, which only proposes structures (127 atoms): 353 s on 8 vCPUs (AMD EPYC).", "a stretch of the search for the lowest path, which is many r²SCAN relaxations and elastic bands, in our DFT code (127 atoms): 69 s on one H100.", "r²SCAN single points at the full cutoff, on the fine mesh with a search for lower electronic states, and on the coarse mesh, in our DFT code, 4 runs (127 to 128 atoms): 34 to 35 s each on one H100.", "single points in PBEsol, RPBE, optB86b-vdW, in our DFT code, 2 runs (127 to 128 atoms): 11 to 27 s each on one H100.", "a search for single sites' forms with the learned potential PET-OMat-S 1.0, which only proposes structures, 2 runs (127 to 128 atoms): 93 to 340 s each on 4 vCPUs (AMD EPYC).", "r²SCAN relaxations of one site, in our DFT code, 2 runs (127 to 128 atoms): 56 to 96 s each on 8 vCPUs (AMD EPYC, AMD EPYC 9755)."]}